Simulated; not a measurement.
{"material": "amorphous SiO₂/largely crystalline HfO₂ with an oxide layer of 50% Ta and 50% Tl", "family": "dipole layers between amorphous silica and largely crystalline hafnia", "design": {"dopant": "Tl", "codopant": "Ta", "share": 50}, "added_cations_1e14_per_cm2": {"Ta": 3.63, "Tl": 3.63}, "method": "Learned potentials made this structure. NEP89 quenched the two films, and PET-MAD relaxed them, and then, with every mass set to 25 u, melted the middle of the stack at 5000 K, held it at 3200 K for 4.5 ps, cooled it to 1400 K in 9 ps and then to 100 K, and relaxed it. r²SCAN at 500 eV (PAW, Γ point, dipole correction) then relaxed it for up to 12 steps, towards 0.12 eV/Å. Atoms tagged 0 stayed where the potentials put them, and those tagged 2 moved as one body. The undoped stacks' and crystalline oxides' values were calculated beforehand in the DFT code, with the same PAW files. A threshold shift is the vacuum step of a blank, which is the same stack with a layer of HfO₂, less this stack's.", "check_against_measurements": "This method missed its check: for six elements, differences between mean shifts were 0.32 V off, where 0.25 was allowed and predicting no change gives 0.44. That supports a large change's direction, and not its size. The other quantities are unchecked. No measured shift was compared for Tl.", "limits": "There is no silicon channel, gate metal or fixed charge, and the layer was put at the interface by hand. The potentials have no explicit long-range electrostatics. PET-MAD's energies favour large dipoles more than r²SCAN's do, so it probably exaggerates differences between layers. The slab's free faces can set its gap. The melt's height is fixed by an assumed volume for each oxide, which the added thickness mostly repeats.", "note": "This is one small glass. Its step scatters from glass to glass by 0.6 to 1.2 V, depending on the layer, so only the mean of many is a prediction. A state's shares are as the DFT code divides it among the atoms, and another division would give other shares.", "zero_of_the_shifts": "The blank only adds HfO₂ to HfO₂, which should shift nothing, yet its vacuum step lies 0.26 ± 0.05 V from that of the stack with no layer, for an unknown cause. So the zero of these shifts is unsure by about that much, and those from the blank were mostly more negative than the measured ones.", "threshold_shift_of_all_cells_V": {"mean": -0.627, "standard_error": 0.073, "cells": 128, "mean_from_the_stack_with_no_layer": -0.362}, "r2SCAN": {"vacuum_step_hafnia_less_silica_eV": -0.808, "slab_gap_eV": 2.779, "highest_filled_state_shares": {"O": 0.61, "Si": 0.0, "Hf": 0.05, "Tl": 0.34, "Ta": 0.0}, "lowest_empty_state_shares": {"O": 0.29, "Si": 0.0, "Hf": 0.23, "Tl": 0.44, "Ta": 0.03}, "threshold_shift_V": -0.742, "largest_force_left_eV_per_angstrom": 0.071, "dopants": {"Ta": {"effective_coordination_number": 4.69, "oxygen_bond_angstrom": 1.918, "share_of_its_oxygens_on_Si": 0.28, "share_of_its_oxygens_on_Hf": 0.61}, "Tl": {"effective_coordination_number": 4.36, "oxygen_bond_angstrom": 2.657, "share_of_its_oxygens_on_Si": 0.15, "share_of_its_oxygens_on_Hf": 0.8}}, "Si_O_Si_bridges": 45, "oxygens_on_one_Si": 6, "O_O_bonds": 0}, "structure_from_the_learned_potentials": {"cell_angstrom": [10.5, 10.5, 30.0], "elements": "O O Si O O O O O O O Si O O O Si Si O O Si Si O O Si Si O O Si O Si Si O Si Si Si Si Si O Si Si O Si O Si O O O O O Si O O O O O O Si O O O O O O O Si O O Si O O O O O Hf O O Hf O O O O O Hf Hf Hf O Hf O O O O Hf O O O Hf O O Hf Hf O O O O O O O Hf O O O Hf Hf Hf O O O O O O O O Hf O O O Hf Hf Hf O Hf O Hf O O Hf O O O O Hf Hf Hf O O O Tl Tl O Tl O O Ta O O Ta O O Tl O O Ta O Ta O", "tags": "01011101001011010000100101111100011100000000010100001111011111011111100021121221221111222221221111221121121221112112212122112112122221121122122111111111111111111111", "positions_angstrom": [[8.918, 8.432, 8.62], [3.131, 10.334, 12.522], [9.775, 1.052, 7.387], [7.84, 9.986, 10.383], [9.798, 8.112, 11.042], [5.451, 0.337, 11.26], [4.837, 8.443, 8.218], [1.684, 6.7, 11.466], [6.283, 1.078, 8.834], [0.777, 1.049, 6.799], [5.867, 7.138, 11.48], [5.702, 6.305, 5.79], [0.813, 0.143, 11.065], [4.954, 6.609, 10.229], [7.134, 6.383, 6.662], [1.497, 10.283, 12.475], [3.78, 4.45, 5.535], [2.109, 9.531, 5.674], [1.842, 8.138, 6.516], [5.511, 2.351, 8.189], [10.219, 6.657, 13.296], [2.535, 3.349, 7.489], [4.111, 5.93, 6.186], [7.738, 2.832, 12.439], [6.579, 3.515, 7.966], [1.063, 8.783, 12.844], [0.477, 1.401, 10.138], [3.395, 5.247, 18.897], [0.383, 7.515, 12.086], [8.468, 8.492, 10.189], [4.159, 5.885, 7.81], [8.142, 3.76, 7.688], [2.794, 3.078, 9.058], [9.441, 3.993, 10.585], [1.528, 5.104, 11.126], [2.704, 4.057, 13.67], [8.94, 2.442, 7.087], [2.239, 0.499, 6.373], [9.228, 8.556, 7.03], [8.087, 7.658, 6.26], [5.133, 6.892, 8.653], [8.111, 5.044, 6.663], [3.501, 2.99, 6.224], [4.367, 2.756, 9.257], [4.866, 2.257, 6.714], [10.269, 2.625, 10.894], [2.849, 6.98, 5.867], [6.408, 3.334, 13.161], [3.508, 9.333, 8.548], [3.264, 0.193, 7.654], [6.653, 6.576, 8.204], [2.259, 8.384, 8.085], [7.293, 7.528, 10.808], [1.567, 4.268, 12.53], [0.012, 5.175, 10.561], [4.282, 9.769, 11.516], [0.204, 7.961, 6.572], [2.441, 4.39, 9.991], [7.417, 1.952, 11.112], [5.982, 6.004, 12.64], [5.016, 8.419, 12.074], [0.82, 0.798, 13.525], [8.663, 4.085, 9.199], [6.76, 0.686, 10.367], [3.474, 9.569, 10.126], [8.469, 4.156, 11.857], [5.514, 4.65, 13.424], [1.897, 1.854, 9.55], [9.155, 10.397, 15.529], [9.102, 10.183, 6.778], [2.8, 1.732, 5.442], [9.939, 0.973, 9.007], [10.339, 8.086, 24.132], [8.362, 0.392, 20.928], [3.048, 2.961, 17.074], [6.839, 2.838, 24.134], [10.497, 3.076, 19.068], [1.592, 4.131, 24.506], [3.339, 1.363, 22.744], [4.472, 6.841, 17.108], [10.338, 9.337, 22.548], [3.339, 2.837, 24.132], [3.51, 9.662, 20.219], [1.663, 6.699, 18.902], [2.646, 2.541, 14.291], [8.62, 6.81, 17.948], [8.589, 1.692, 24.558], [3.339, 6.614, 22.746], [6.84, 6.613, 22.746], [8.588, 9.381, 24.506], [8.59, 5.501, 23.033], [2.15, 2.731, 20.327], [10.34, 6.615, 22.742], [1.588, 1.69, 24.556], [1.315, 1.242, 19.368], [5.074, 0.29, 20.935], [10.07, 0.723, 18.243], [10.372, 4.483, 20.419], [3.339, 8.087, 24.133], [5.089, 1.691, 24.558], [1.623, 5.4, 20.842], [7.675, 2.62, 19.308], [10.339, 1.364, 22.745], [6.953, 6.522, 19.087], [5.185, 5.537, 20.755], [5.09, 6.941, 24.558], [6.735, 1.359, 20.569], [6.838, 9.336, 22.549], [10.338, 4.088, 22.552], [10.167, 2.632, 15.976], [10.224, 9.486, 17.14], [6.784, 4.513, 19.727], [6.84, 8.086, 24.133], [3.124, 7.691, 19.948], [1.054, 8.49, 18.213], [5.085, 4.132, 24.506], [8.586, 4.133, 24.508], [8.437, 4.587, 17.788], [6.839, 1.364, 22.746], [1.632, 0.015, 20.862], [8.592, 6.94, 24.558], [5.089, 0.25, 23.033], [8.489, 4.987, 20.841], [4.256, 0.544, 15.862], [3.339, 4.087, 22.548], [3.59, 4.019, 20.475], [9.064, 2.511, 17.746], [1.588, 0.251, 23.031], [5.354, 3.019, 20.304], [5.089, 5.501, 23.034], [5.088, 9.381, 24.506], [8.588, 0.252, 23.033], [6.839, 4.086, 22.55], [4.07, 4.278, 12.83], [4.924, 7.0, 19.026], [1.587, 9.381, 24.504], [9.837, 7.465, 16.155], [10.228, 6.111, 19.139], [3.339, 9.335, 22.549], [10.339, 2.837, 24.134], [3.624, 5.012, 16.785], [1.588, 5.501, 23.034], [1.588, 6.941, 24.558], [2.963, 0.408, 18.68], [2.715, 5.071, 14.91], [5.735, 8.439, 15.321], [2.094, 7.65, 15.329], [1.854, 5.943, 17.115], [8.665, 8.408, 20.728], [7.439, 6.497, 16.349], [7.476, 2.626, 16.397], [9.928, 1.316, 14.703], [7.734, 7.834, 13.935], [8.245, 4.84, 14.72], [2.752, 1.543, 15.902], [5.124, 8.936, 19.1], [1.246, 0.414, 16.134], [5.612, 0.635, 17.752], [5.741, 4.48, 17.751], [8.622, 8.784, 18.064], [8.848, 6.674, 14.668], [8.657, 1.964, 13.466], [7.065, 4.456, 16.278], [5.442, 4.783, 15.08]]}, "structure_after_r2SCAN": {"cell_angstrom": [10.5, 10.5, 30.0], "elements": "O O Si O O O O O O O Si O O O Si Si O O Si Si O O Si Si O O Si O Si Si O Si Si Si Si Si O Si Si O Si O Si O O O O O Si O O O O O O Si O O O O O O O Si O O Si O O O O O Hf O O Hf O O O O O Hf Hf Hf O Hf O O O O Hf O O O Hf O O Hf Hf O O O O O O O Hf O O O Hf Hf Hf O O O O O O O O Hf O O O Hf Hf Hf O Hf O Hf O O Hf O O O O Hf Hf Hf O O O Tl Tl O Tl O O Ta O O Ta O O Tl O O Ta O Ta O", "tags": "01011101001011010000100101111100011100000000010100001111011111011111100021121221221111222221221111221121121221112112212122112112122221121122122111111111111111111111", "positions_angstrom": [[8.918, 8.432, 8.62], [3.174, 10.425, 12.495], [9.775, 1.052, 7.387], [7.878, 10.058, 10.374], [9.823, 8.192, 11.02], [5.475, 0.368, 11.248], [4.837, 8.443, 8.218], [1.693, 6.78, 11.396], [6.283, 1.078, 8.834], [0.777, 1.049, 6.799], [5.867, 7.2, 11.451], [5.702, 6.305, 5.79], [0.834, 0.17, 11.032], [4.948, 6.636, 10.225], [7.134, 6.383, 6.662], [1.538, 10.389, 12.448], [3.78, 4.45, 5.535], [2.109, 9.531, 5.674], [1.842, 8.138, 6.516], [5.511, 2.351, 8.189], [10.236, 6.811, 13.272], [2.535, 3.349, 7.489], [4.111, 5.93, 6.186], [7.76, 2.973, 12.446], [6.579, 3.515, 7.966], [1.129, 8.876, 12.814], [0.468, 1.434, 10.132], [3.385, 6.002, 18.746], [0.432, 7.619, 12.053], [8.483, 8.554, 10.186], [4.159, 5.885, 7.81], [8.142, 3.76, 7.688], [2.794, 3.078, 9.058], [9.464, 4.05, 10.568], [1.539, 5.173, 11.092], [2.634, 4.277, 13.74], [8.94, 2.442, 7.087], [2.239, 0.499, 6.373], [9.228, 8.556, 7.03], [8.087, 7.658, 6.26], [5.133, 6.892, 8.653], [8.111, 5.044, 6.663], [3.501, 2.99, 6.224], [4.367, 2.756, 9.257], [4.866, 2.257, 6.714], [10.279, 2.675, 10.881], [2.849, 6.98, 5.867], [6.451, 3.472, 13.228], [3.508, 9.333, 8.548], [3.264, 0.193, 7.654], [6.653, 6.576, 8.204], [2.259, 8.384, 8.085], [7.285, 7.6, 10.771], [1.554, 4.394, 12.527], [0.034, 5.227, 10.499], [4.295, 9.82, 11.494], [0.204, 7.961, 6.572], [2.45, 4.4, 9.986], [7.402, 2.011, 11.176], [5.963, 6.066, 12.595], [5.009, 8.465, 12.063], [0.903, 0.956, 13.444], [8.663, 4.085, 9.199], [6.786, 0.746, 10.383], [3.482, 9.587, 10.117], [8.447, 4.281, 11.786], [5.484, 4.75, 13.42], [1.888, 1.866, 9.528], [9.163, 10.914, 15.444], [9.102, 10.183, 6.778], [2.8, 1.732, 5.442], [9.939, 0.973, 9.007], [10.312, 8.876, 23.949], [8.35, 1.164, 20.75], [3.147, 3.64, 17.115], [6.812, 3.628, 23.951], [10.413, 3.755, 18.972], [1.565, 4.921, 24.323], [3.312, 2.153, 22.562], [4.463, 7.466, 16.861], [10.31, 10.127, 22.365], [3.312, 3.627, 23.949], [3.453, 10.385, 19.963], [1.652, 7.376, 18.754], [2.413, 2.891, 14.585], [8.584, 7.42, 17.773], [8.562, 2.482, 24.375], [3.312, 7.404, 22.563], [6.813, 7.403, 22.563], [8.561, 10.171, 24.323], [8.562, 6.29, 22.85], [2.05, 3.485, 20.231], [10.313, 7.405, 22.559], [1.561, 2.48, 24.373], [1.153, 2.002, 19.3], [5.02, 0.983, 20.691], [9.986, 1.369, 18.169], [10.34, 5.218, 20.266], [3.312, 8.877, 23.95], [5.062, 2.481, 24.375], [1.595, 6.149, 20.662], [7.639, 3.41, 19.24], [10.312, 2.154, 22.563], [6.913, 7.234, 18.957], [5.11, 6.283, 20.621], [5.063, 7.731, 24.375], [6.7, 2.089, 20.393], [6.811, 10.126, 22.367], [10.311, 4.878, 22.369], [10.16, 3.143, 15.917], [10.164, 10.112, 17.089], [6.722, 5.257, 19.724], [6.814, 8.876, 23.95], [3.122, 8.42, 19.792], [1.096, 9.177, 18.072], [5.058, 4.921, 24.324], [8.559, 4.923, 24.325], [8.508, 5.243, 17.572], [6.812, 2.154, 22.563], [1.642, 0.734, 20.683], [8.564, 7.73, 24.375], [5.062, 1.04, 22.85], [8.482, 5.78, 20.698], [4.314, 1.078, 15.953], [3.312, 4.877, 22.365], [3.533, 4.742, 20.316], [9.022, 3.176, 17.604], [1.561, 1.041, 22.848], [5.285, 3.732, 20.236], [5.062, 6.291, 22.851], [5.061, 10.171, 24.323], [8.561, 1.042, 22.85], [6.812, 4.876, 22.367], [4.044, 4.254, 12.922], [4.887, 7.675, 18.78], [1.56, 10.171, 24.321], [9.778, 8.05, 16.046], [10.214, 6.802, 18.962], [3.312, 10.125, 22.366], [10.312, 3.627, 23.951], [3.557, 5.607, 16.626], [1.561, 6.291, 22.851], [1.561, 7.73, 24.375], [2.736, 1.23, 18.345], [2.691, 5.495, 14.781], [5.893, 9.042, 15.05], [2.283, 8.457, 15.366], [1.827, 6.612, 16.954], [8.6, 9.129, 20.6], [7.366, 7.106, 16.187], [7.378, 3.221, 16.388], [10.162, 1.73, 14.68], [7.799, 8.24, 13.681], [8.155, 5.34, 14.646], [2.794, 1.984, 16.274], [4.976, 9.656, 18.736], [1.174, 0.91, 16.061], [6.033, 0.976, 17.529], [5.756, 5.207, 17.744], [8.564, 9.398, 17.994], [8.848, 7.126, 14.57], [8.814, 2.266, 13.448], [6.993, 5.049, 16.219], [5.376, 5.097, 15.038]]}, "run_times": ["melt and quench of 2 cells with the learned potential PET-MAD, 64 runs (164 atoms): 2,117 to 5,622 s each on 4 vCPUs (AMD EPYC, Intel Xeon).", "r²SCAN relaxation, 128 runs (164 atoms): 115 to 777 s each on 16 vCPUs (AMD EPYC, Intel Xeon).", "HSE06 single point, 4 runs (164 atoms): 643 to 810 s each on 16 vCPUs (AMD EPYC)."]}